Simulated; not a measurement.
{"formula": "K3CeHo2S6", "space_group": "C2/m", "property": "refractive index and optical absorption", "method": {"name": "r²SCAN+rVV10 by independent particles, moved to HSE06's gap, without excitons, local fields, phonons or spin–orbit coupling", "program": "our DFT code", "known_error": "We have no test on magnets or with 4f electrons held in the core, and in our tests on 54 other crystals with direct gaps over 1.2 eV, it missed the refractive index measured below the gap by 3% on average."}, "notes": ["Spin–orbit coupling, which is left out, splits a partly filled f shell, and may change the gap and this spectrum markedly.", "The onsets share the error of HSE06's gap. We have no test on such magnets, and in our tests on 44 magnetic insulators of 3d metals HSE06 missed the measured gap by 0.7 eV on average.", "Coordinates of k are in the reciprocal axes of the conventional cell.", "The remaining notes are on the crystal's structure and ground state.", "Ho is calculated as trivalent, with its 4f electrons held in the core, so their moment and levels are left out. Its PAW file is pslibrary's, regenerated with an added f projector that was set by agreement with VASP.", "r²SCAN leaves the 4f electron of trivalent Ce at the Fermi level, which can make an insulator a metal. A partly filled 4f shell has several states in r²SCAN, and a calculation can end in one that is up to 0.1 eV per atom above the lowest.", "Beside the open 4f shell of trivalent Ce, Eu or Yb, the gap in r²SCAN+rVV10 usually opens at the 4f levels, and was 4 to 8 times too narrow in our tests on five oxides.", "r²SCAN+rVV10 can choose the wrong magnetic order, or give one to a crystal that really has none."], "caution": "Some of these results are doubtful; see the notes after them.", "structure": {"cell": {"a": 7.051, "b": 12.214, "c": 7.634, "beta": 107.96}, "sites": [["K", "2a", 0, 0, 0], ["K", "4g", 0, 0.3351, 0], ["Ce", "2d", 0, 0.5, 0.5], ["Ho", "4h", 0, 0.1669, 0.5], ["S", "4i", 0.2238, 0, 0.705], ["S", "8j", 0.2408, 0.3278, 0.7054]], "relaxed_in": "r²SCAN+rVV10", "starting_structure": "a calculated one from the Alexandria database"}, "values": {"refractive_index_at_long_wavelengths": 2.01, "electronic_permittivity": 4.02, "refractive_index_at_589_nm": 2.06, "refractive_index_at_589_nm_by_polarisation": {"perpendicular to the ab plane": 1.99, "along a": 2.09, "along b": 2.09}, "birefringence_at_long_wavelengths": 0.088, "birefringence_at_589_nm": 0.102, "abbe_number": 26, "onset_of_direct_absorption_at_1_per_μm_eV": 3.12, "onset_above_band_gap_eV": 0.19, "onset_of_direct_absorption_at_10_per_μm_eV": 5.5, "direct_absorption_at_589_nm_per_μm": 0, "efficiency_of_an_ideal_solar_cell_0.5_μm_thick_by_direct_absorption_percent": 2.8}, "ground_state": {"method": "r²SCAN+rVV10", "program": "our DFT code", "energy_above_hull_meV_per_atom": 6, "magnetic_order_without_the_4f_moments_of_Ho": "ferromagnetic", "kind_of_order_is_decided_in_this_method": false}, "notes_on_the_results": {"notes": ["Every transition is moved up by 2.17 eV, which makes the least direct gap 2.94 eV, as in HSE06. That is also its band gap.", "The transition across r²SCAN+rVV10's least direct gap, at the zone-boundary point k = (0, 1, 0), is weak: its Kane energy 2|p|²/m is 0.02 eV, as a mean over polarisations. The first transition at that point whose mean Kane energy is 1 eV or more lies 2.50 eV higher.", "Some polarisation reaches 1 per μm at 3.06 eV, but from 4.07 to 5.35 eV none does, and only at 5.39 eV do they all. The first polarisation lies along b and the last nearly perpendicular to the ab plane, 90° apart. In between, the strongest absorption falls back to 0.02 per μm, at 4.50 eV.", "Up to 10 eV, the mean ε₂, smoothed by 0.1 eV, has peaks of 0.18 at 3.2 eV, 5.8 at 6.3 eV and 7.4 at 8.9 eV.", "Sunlight (AM1.5G) offers 2.2 mA/cm² above the band gap of 2.94 eV, of which a film 500 nm thick on a mirror, with no reflection at its front, absorbs 1.2. With only the radiative loss of a perfect absorber with that gap, a film's efficiency would be 2.8%. That is as uncertain as the absorption near the edge.", "The shift exceeds the gap that it corrects, so the strength of the absorption near the edge is uncertain. Where that absorption is strong, the index is uncertain too, even at long wavelengths. In a magnet one shift for all transitions is crude, and those within an ion's own shell, which colour many such crystals, are missing. The 4f electrons of Ho are held in the core, so every transition from or to them is missing, and the real crystal can absorb light below these onsets. r²SCAN+rVV10 misplaces the f levels of Ce, so the transitions from or to them are unreliable.", "A weaker band lies below the main absorption, and the onset at 1 per μm may be either's.", "The remaining notes are on the crystal's structure and ground state.", "The magnetic order is undecided, since the lowest states are too close to rank with confidence."]}, "run_times": {"this_property": ["Our DFT code, HSE06 single point with band energies (12 atoms, 3×3×3 k-mesh, bands at 5 k-points, spin-polarised): 4.3 min on 16 vCPUs (Intel Xeon).", "Our DFT code, r²SCAN+rVV10 single point with independent-particle optics, 2 runs (12 atoms, 180 k-points, spin-polarised): 85 s (1 k-point for the optics, 41 empty bands) and 12 min (79 empty bands, k·p interpolation between the k-points) on 16 vCPUs (Intel Xeon).", "Together these used 4.7 vCPU-hours."]}}